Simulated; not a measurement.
{"formula": "Ti5Ni2", "space_group": "C2/c", "property": "magnetic ground state among collinear orders", "method": {"name": "r²SCAN", "program": "dft", "known_error": "On metals of V to Ni other than oxides and halides in our tests, it told rightly whether a magnet has a net moment or is an antiferromagnet in 82 of 96, made strong magnets' net moments 14% too large on average, and gave moments to 13 of 22 that have no magnetic order. Its competing phases and elements may have used any of our builds. Put on one zero, their energies agreed within 0.13 meV per atom in nine of ten, but about one magnetic run in fifty ended in another state."}, "values": {"magnetic_order": "none", "kind_of_order_is_decided_in_this_method": true, "net_moment_μB_per_formula_unit": 0.0}, "structure": {"cell": {"a": 13.58, "b": 5.716, "c": 5.518, "beta": 92.47}, "sites": [["Ti", "4e", 0, 0.0109, 0.25], ["Ti", "8f", 0.089, 0.3763, 0.5207], ["Ti", "8f", 0.2301, 0.0615, 0.726], ["Ni", "8f", 0.1162, 0.2305, 0.0107]], "relaxed_in": "r²SCAN", "starting_structure": "a calculated one from the Alexandria database"}, "ground_state": {"method": "r²SCAN", "program": "dft", "energy_above_hull_meV_per_atom": 59}, "notes_on_the_results": {"notes": ["No lower state came from starting with parallel or opposed spins."]}}